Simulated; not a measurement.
{"formula": "ThC2", "space_group": "C2/c", "property": "Raman spectrum", "method": {"name": "harmonic modes at Γ, from force constants by perturbation theory in r²SCAN", "program": "The DFT code, with our own scripts for the modes and their symmetries", "known_error": "In our tests on 8 metals, half of 23 measured Raman lines were met within 2.1%, but three were 13 to 15% off."}, "notes": ["Only a few kinds of bond are examined in naming a mode's motion, so it may also stretch others.", "The lines' areas aren't calculated.", "The k-points can move a metal's low modes far: in our tests a denser mesh raised one by half in one metal, and made a large imaginary one real in another.", "The vibrations are calculated without spin–orbit coupling, which can shift them with such heavy atoms."], "caution": "Some of these results are doubtful; see the notes after them.", "structure": {"cell": {"a": 6.732, "b": 4.255, "c": 6.749, "beta": 103.49}, "sites": [["Th", "4e", 0, 0.2109, 0.25], ["C", "8f", 0.1992, 0.3673, 0.947]], "relaxed_in": "r²SCAN", "starting_structure": "a calculated one from the Materials Project"}, "values": {"lines_allowed_by_symmetry": 9, "strongest_line_cm-1": null, "strongest_line_percent_of_area": null, "strongest_line_efficiency_1e-9_per_cm_per_sr": null, "total_efficiency_1e-9_per_cm_per_sr": null, "lines": [{"frequency_cm-1": 82, "symmetry": "Bg", "kinetic_energy_and_motion": "Th 99%"}, {"frequency_cm-1": 99, "symmetry": "Bg", "kinetic_energy_and_motion": "Th 100%"}, {"frequency_cm-1": 112, "symmetry": "Ag", "kinetic_energy_and_motion": "Th 99%"}, {"frequency_cm-1": 370, "symmetry": "Bg", "kinetic_energy_and_motion": "C 100%; turns C₂ groups"}, {"frequency_cm-1": 400, "symmetry": "Ag", "kinetic_energy_and_motion": "C 100%; turns C₂ groups"}, {"frequency_cm-1": 463, "symmetry": "Ag", "kinetic_energy_and_motion": "C 100%; turns C₂ groups"}, {"frequency_cm-1": 473, "symmetry": "Bg", "kinetic_energy_and_motion": "C 99%; turns C₂ groups"}, {"frequency_cm-1": 1458, "symmetry": "Bg", "kinetic_energy_and_motion": "C 100%; stretches C–C"}, {"frequency_cm-1": 1552, "symmetry": "Ag", "kinetic_energy_and_motion": "C 100%; stretches C–C"}], "optical_modes_by_where_symmetry_allows_them": {"Raman": "4Ag + 5Bg", "infrared": "3Au + 3Bu"}}, "ground_state": {"method": "r²SCAN", "program": "dft", "energy_above_hull_meV_per_atom": 0, "magnetic_order": "none"}, "notes_on_the_results": {"notes": ["In r²SCAN the crystal has no gap, so any laser would be in resonance.", "A separate calculation of its harmonic spectrum, by frozen waves, found no imaginary mode at its own wavevectors.", "The remaining notes are on the crystal's structure and ground state.", "Learned potentials relaxed some other structures of this formula and put them higher, and DFT didn't calculate them, so one may still be lower."]}, "run_times": {"this_property": ["r²SCAN DFPT Γ-point phonons with their ground state (6 atoms, 1,014 k-points): 5.8 min on 16 vCPUs (Intel Xeon)."]}}